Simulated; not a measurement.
{"formula": "TaRuGe", "space_group": "Ima2", "property": "plasma frequency and Fermi velocity", "method": {"name": "r²SCAN", "program": "The DFT code and BoltzTraP2 26.3.1", "known_error": "In our tests on 28 metals, its plasma frequencies missed the measured ones by 13% in the median and were mostly too high, most of all in the magnets Fe and FeSn, at 1.7 and 2.6 times the measured."}, "notes": ["BoltzTraP2 interpolated the bands from 129 irreducible k-points. The sums over the Fermi surface are at 300 K, without spin–orbit coupling. The plasma frequency is Drude's, unscreened. All electrons are taken to have one mean free path λ, which isn't calculated. Correlations that make electrons heavier are left out."], "structure": {"cell": {"a": 7.471, "b": 11.181, "c": 6.567}, "sites": [["Ta", "4b", 0.25, 0.0023, 0], ["Ta", "4b", 0.25, 0.2365, 0.3401], ["Ta", "4b", 0.25, 0.6909, 0.8858], ["Ru", "4a", 0, 0, 0.3384], ["Ru", "8c", 0.0467, 0.6223, 0.2117], ["Ge", "4b", 0.25, 0.0453, 0.5852], ["Ge", "8c", 0.0069, 0.6669, 0.584]], "relaxed_in": "r²SCAN", "starting_structure": "a calculated one from the Alexandria database"}, "values": {"plasma_frequency_eV": 1.97, "rms_fermi_velocity_1e5_m_per_s": 2.1, "resistivity_times_mean_free_path_1e-16_ohm_m2": 28.3, "lowest_plasma_frequency_eV": 1.45, "highest_plasma_frequency_eV": 2.54, "resistivity_times_mean_free_path_along_best_axis_1e-16_ohm_m2": 17.4, "resistivity_times_mean_free_path_along_worst_axis_1e-16_ohm_m2": 52.9}, "ground_state": {"method": "r²SCAN", "program": "dft", "energy_above_hull_meV_per_atom": 37, "magnetic_order": "none"}, "notes_on_the_results": {"notes": ["The plasma frequency is 2.54 eV along a, 1.77 along b and 1.45 along c, with a root mean square of 1.97. On their own k-mesh, these sums have 0.52 states per eV and atom at the Fermi level.", "The resistivity times λ is 17.4 × 10⁻¹⁶ Ω m² along a, 33.5 along b and 52.9 along c, with a harmonic mean of 28.3."]}, "run_times": {"this_property": ["r²SCAN single point with band energies, 3 runs (18 atoms, 180 k-points): from 16 s (bands at 58 k-points) to 82 s (bands at 320 k-points) on 16 vCPUs, summing to 2.4 min.", "BoltzTraP2, band interpolation and Boltzmann transport, 2 runs (18 atoms, 7 bands): 3 s (129 irreducible k-points) and 4 s (58 irreducible k-points) on 4 vCPUs (AMD EPYC).", "Together these used 38 vCPU-minutes."]}}